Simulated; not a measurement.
{"formula": "SrYbI4", "space_group": "P2/m", "property": "spin–orbit splittings at the band edges", "method": {"name": "r²SCAN with spin–orbit coupling", "program": "dft", "known_error": "In our tests on 11 semiconductors with no atom heavier than tellurium, r²SCAN's split-off energies were typically 5% under the measured ones (in Carrier and Wei, arXiv:cond-mat/0403409), while its gaps are usually too narrow, and its spin splittings have had only one test against measurement (Sakano et al., arXiv:1205.3005)."}, "notes": ["The bands, and so the gap, were made self-consistent with spin–orbit coupling, with no atom moved.", "The crystal has an inversion, which with time reversal keeps every level twofold, so no band's spins are split.", "Coordinates of k are in the reciprocal axes of the conventional cell.", "The remaining notes are on the crystal's structure and ground state.", "r²SCAN binds trivalent Yb too weakly, by about 0.6 eV for each Yb atom beyond its usual error, and divalent YbCl₂ by 0.4, in our tests against measurement.", "r²SCAN puts ytterbium's filled 4f states too high, so the real gap may be much wider than r²SCAN's.", "The ground state's two gaps alone don't show whether spin–orbit coupling has inverted the bands.", "With spin–orbit coupling a gap in r²SCAN+rVV10 is usually too narrow, unless the bands are inverted, so it needn't be nearer the real one than the gap without."], "structure": {"cell": {"a": 7.48, "b": 4.565, "c": 7.965, "beta": 110.44}, "sites": [["Sr", "1a", 0, 0, 0], ["Yb", "1f", 0, 0.5, 0.5], ["I", "2m", 0.2531, 0, 0.7373], ["I", "2n", 0.2584, 0.5, 0.2663]], "relaxed_in": "r²SCAN+rVV10", "starting_structure": "a calculated one from the Alexandria database"}, "values": {"r²SCAN_gap_without_the_coupling_eV": 0.89, "r²SCAN_gap_with_the_coupling_eV": 0.36, "valence_top_at": "Γ", "conduction_bottom_at": "zone-boundary point k = (0.5, 0.5, −0.5)", "valence_spin_splitting_meV": 0, "valence_spin_splitting_coefficient_α_eV_Å": 0, "conduction_spin_splitting_meV": 0, "conduction_spin_splitting_coefficient_α_eV_Å": 0}, "ground_state": {"method": "r²SCAN+rVV10", "program": "dft", "energy_above_hull_meV_per_atom": 16, "magnetic_order": "none"}, "notes_on_the_results": {"notes": ["Without the coupling, neither edge is a threefold level that lies clear of the other bands, so no split-off energy is given."]}, "run_times": {"this_property": ["r²SCAN single point, 2 runs (6 atoms): 5 s (36 k-points) and 15 s (150 k-points) on 4 vCPUs.", "r²SCAN single point with band energies (6 atoms, 96 k-points, bands at 134 k-points): 12 s on 16 vCPUs (Intel Xeon).", "r²SCAN single point with band energies (6 atoms, 96 k-points, bands at 11 k-points): 14 s on 4 vCPUs (Intel Xeon).", "r²SCAN+SOC single point with band energies (6 atoms, 54 k-points, with a search for the band edges over many further k-points): 12 s on 16 vCPUs (AMD EPYC).", "Together these used 8.7 vCPU-minutes."]}}